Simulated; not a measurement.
{"formula": "HfVSi", "space_group": "Pnma", "property": "Bader charges", "method": {"name": "r²SCAN, with Bader's analysis of the density", "program": "our DFT code", "known_error": "In our tests on over 100 crystals, our DFT code's and VASP's mean charges of an element differed by 0.01 e in the median, and by about 0.3 e at most, in perchlorates, where our DFT code's match a calculation with all the electrons."}, "notes": ["A Bader charge is not an oxidation state: in a salt it's usually smaller, and in an alloy it also counts how the atoms share the space.", "Our own script averages the atoms' charges, and gives any maximum of the density on a bond between two like atoms of a non-metal or metalloid to those atoms.", "Electrons between the atoms, as in an electride, count as an atom's unless the density has a maximum there.", "The values leave out spin–orbit coupling."], "caution": "The crystal's structure or ground state is in some doubt; see the notes after the results.", "structure": {"cell": {"a": 6.741, "b": 3.506, "c": 8.035}, "sites": [["Hf", "4c", 0.0474, 0.25, 0.1669], ["V", "4c", 0.1234, 0.25, 0.5572], ["Si", "4c", 0.2561, 0.25, 0.8628]], "relaxed_in": "r²SCAN", "starting_structure": "a calculated one from the Alexandria database"}, "values": {"mean_charges_e": {"Hf": 1.36, "V": 0.5, "Si": -1.86}, "mean_basin_volumes_Å3": {"Hf": 14.5, "V": 12.5, "Si": 20.5}}, "ground_state": {"method": "r²SCAN", "program": "our DFT code", "energy_above_hull_meV_per_atom": 22, "magnetic_order": "none"}, "notes_on_the_results": {"notes": ["The remaining notes are on the crystal's structure and ground state.", "The crystal lies 22 meV per atom above another structure of this formula, one from the Materials Project in space group P4/nmm."]}, "run_times": {"this_property": ["Our DFT code, r²SCAN single point with Bader charges (12 atoms, 420 k-points): 77 s on 4 vCPUs (Intel Xeon)."]}}